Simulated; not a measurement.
{"formula": "CuZnS2", "space_group": "P-4m2", "property": "Bader charges", "method": {"name": "r²SCAN, with Bader's analysis of the density", "program": "our DFT code", "known_error": "In our tests on over 100 crystals, our DFT code's and VASP's mean charges of an element differed by 0.01 e in the median, and by about 0.3 e at most, in perchlorates, where our DFT code's match a calculation with all the electrons."}, "notes": ["A Bader charge is not an oxidation state: in a salt it's usually smaller, and in an alloy it also counts how the atoms share the space.", "Our own script averages the atoms' charges, and gives any maximum of the density on a bond between two like atoms of a non-metal or metalloid to those atoms.", "Electrons between the atoms, as in an electride, count as an atom's unless the density has a maximum there."], "caution": "The crystal's structure or ground state is in some doubt; see the notes after the results.", "values": {"mean_charges_e": {"Cu": 0.66, "Zn": 0.94, "S": -0.8}, "mean_basin_volumes_Å3": {"Cu": 13.0, "Zn": 12.8, "S": 23.9}}, "structure": {"cell": {"a": 3.688, "c": 5.407}, "sites": [["Cu", "1a", 0, 0, 0], ["Zn", "1c", 0.5, 0.5, 0.5], ["S", "2g", 0, 0.5, 0.2423]], "relaxed_in": "r²SCAN", "starting_structure": "a calculated one from the Alexandria database"}, "ground_state": {"method": "r²SCAN", "program": "our DFT code", "energy_above_hull_meV_per_atom": 64, "magnetic_order": "ferromagnetic", "kind_of_order_is_decided_in_this_method": false}, "notes_on_the_results": {"notes": ["The remaining notes are on the crystal's structure and ground state.", "Another structure of this formula, one from Alexandria in space group R3m, lies 17 meV per atom below the crystal.", "The magnetic order is undecided, since the lowest states are too close to rank with confidence. DFT often gives a metal weak moments that the real one lacks, so this one's may not be real."]}, "run_times": {"this_property": ["Our DFT code, r²SCAN single point with Bader charges (4 atoms, 2,916 k-points, spin-polarised): 3.5 min on 4 vCPUs (Intel Xeon)."]}}